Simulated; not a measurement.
{"formula": "Ba5Pb4SbO15", "space_group": "C2/m", "property": "relaxed structure and formation energy", "method": {"name": "r²SCAN", "program": "dft", "known_error": "On oxides and halides in our tests, it missed measured formation enthalpies by 0.07 eV per atom and volumes by 1% on average. Its competing phases and elements may have used any of our builds. Put on one zero, their energies agreed within 0.13 meV per atom in nine of ten, but about one magnetic run in fifty ended in another state."}, "notes": ["A learned potential took the relaxation's first steps, and DFT finished it. No distortion of lower symmetry was looked for, except any that an order of spins or orbitals brings, so the crystal may be unstable against one.", "The values with spin–orbit coupling rest on a further run, with no atom moved. All the others leave it out. In our tests on four compounds of Pb, formation energies lay 0.12 eV per atom below measured enthalpies on average without the coupling, and 0.03 below with it.", "The hull is built from a list of measured and predicted phases of these elements, in the same method. Most of those were relaxed by a learned potential and then loosely by DFT, which in a few left the potential's cell as it was.", "Without spin–orbit coupling, which lowers free atoms of Tl, Pb, Bi and Po, the cohesive energy is too high.", "The states at the Fermi level are averaged over about 0.1 eV.", "A label such as Ba1 counts that element's sites, in the structure's order.", "The formation energy is relative to bcc Ba, fcc Pb, rhombohedral Sb and O₂ molecules.", "Our list of phases has no other structure of this formula, so none was compared."], "caution": "Some of these results are doubtful; see the notes after them.", "structure": {"cell": {"a": 43.1, "b": 6.034, "c": 6.074, "beta": 98.12}, "sites": [["Ba", "4i", 0.0503, 0, 0.5558], ["Ba", "4i", 0.1506, 0, 0.6476], ["Ba", "4i", 0.2501, 0, 0.7489], ["Ba", "4i", 0.3493, 0, 0.8501], ["Ba", "4i", 0.4496, 0, 0.9564], ["Pb", "2a", 0, 0, 0], ["Pb", "2d", 0, 0.5, 0.5], ["Pb", "4i", 0.1007, 0, 0.1024], ["Pb", "4i", 0.2989, 0, 0.2985], ["Pb", "4i", 0.3995, 0, 0.4035], ["Sb", "4i", 0.2007, 0, 0.1979], ["O", "4i", 0.0503, 0, 0.1107], ["O", "4i", 0.1547, 0, 0.1085], ["O", "4i", 0.2478, 0, 0.2878], ["O", "4i", 0.3483, 0, 0.3038], ["O", "4i", 0.4494, 0, 0.5104], ["O", "8j", 0.0072, 0.2503, 0.7567], ["O", "8j", 0.0967, 0.2485, 0.8463], ["O", "8j", 0.1085, 0.2493, 0.3558], ["O", "8j", 0.1977, 0.2358, 0.4301], ["O", "8j", 0.2061, 0.2353, 0.9707]], "relaxed_in": "r²SCAN", "before_relaxation": {"source": "a guess, made by putting other elements into another crystal's structure, and relaxing or resizing it with learned potentials", "space_group": "C2/m", "cell": {"a": 43.077, "b": 6.029, "c": 6.083, "beta": 98.08}, "sites": [["Ba", "4i", 0.0505, 0, 0.5554], ["Ba", "4i", 0.1509, 0, 0.6473], ["Ba", "4i", 0.2502, 0, 0.7486], ["Ba", "4i", 0.349, 0, 0.8508], ["Ba", "4i", 0.4494, 0, 0.957], ["Pb", "2a", 0, 0, 0], ["Pb", "2d", 0, 0.5, 0.5], ["Pb", "4i", 0.1011, 0, 0.1021], ["Pb", "4i", 0.2986, 0, 0.298], ["Pb", "4i", 0.3991, 0, 0.4048], ["Sb", "4i", 0.2008, 0, 0.1973], ["O", "4i", 0.0507, 0, 0.11], ["O", "4i", 0.1552, 0, 0.1041], ["O", "4i", 0.2483, 0, 0.2938], ["O", "4i", 0.3473, 0, 0.3], ["O", "4i", 0.449, 0, 0.5109], ["O", "8j", 0.0073, 0.2504, 0.7566], ["O", "8j", 0.0974, 0.2488, 0.8457], ["O", "8j", 0.1097, 0.2494, 0.3563], ["O", "8j", 0.1977, 0.2361, 0.4296], ["O", "8j", 0.2068, 0.2357, 0.9709]]}}, "values": {"formation_energy_eV_per_atom": -2.026, "energy_above_hull_meV_per_atom": 1, "cohesive_energy_eV_per_atom": 4.69, "band_gap_eV": 0.0, "states_at_fermi_level_per_eV_per_atom": 0.05, "unenhanced_sommerfeld_coefficient_mJ_per_K2_per_mol_of_atoms": 0.12, "density_g_per_cm3": 7.97, "volume_Å3_per_atom": 15.64, "magnetic_order": "none", "formation_energy_with_spin_orbit_eV_per_atom": -1.983, "band_gap_with_spin_orbit_eV": 0.0, "states_at_fermi_level_with_spin_orbit_per_eV_per_atom": 0.05, "dimensions_of_bonding": 3, "is_polar": false, "nearest_neighbours_Å": {"Sb–O": 1.98, "Pb–O": 2.12, "Ba–O": 2.7}, "neighbours": {"Ba1 and Ba5": "12 O at 2.70 to 3.37 Å [distorted BaO₁₂ cuboctahedron]", "Ba2 and Ba4": "12 O at 2.76 to 3.31 Å [BaO₁₂ cuboctahedron]", "Ba3": "12 O at 2.79 to 3.29 Å [BaO₁₂ cuboctahedron]", "Pb1, Pb2, Pb3 and Pb5": "6 O at 2.14 to 2.32 Å [PbO₆ octahedron, angles 86 to 92°]", "Pb4": "6 O at 2.12 to 2.28 Å [PbO₆ octahedron]", "Sb": "6 O (1 at 1.98, 4 at 2.02 and 1 at 2.03 Å) [SbO₆ octahedron]", "O1 and O5": "2 Pb at 2.16 to 2.19 Å (161° apart) and 4 Ba (1 at 2.70 to 2.71 and 3 at 3.04 to 3.37 Å)", "O2, O3, O9 and O10": "1 Sb at 1.98 to 2.03 Å, 1 Pb at 2.19 to 2.32 Å (Sb–O–Pb 165 to 173°) and 4 Ba at 2.78 to 3.30 Å", "O4 and O7": "2 Pb at 2.12 to 2.20 Å (165 to 171° apart) and 4 Ba at 2.76 to 3.31 Å", "O6 and O8": "2 Pb at 2.14 to 2.17 Å (162 to 164° apart) and 4 Ba (2 at 2.79 to 2.80 and 2 at 3.27 to 3.30 Å)"}, "shortest_distances_of_other_pairs_Å": {"Ba–Pb": 3.67, "Ba–Sb": 3.68}, "lowest_mixture_of_other_formulas": [{"formula": "Ba4Pb3SbO12", "space_group": "P2/m", "share_of_atoms": 0.8, "formation_energy_eV_per_atom": -2.056, "structure_is_by_analogy": true}, {"formula": "BaPbO3", "space_group": "Imma", "share_of_atoms": 0.2, "formation_energy_eV_per_atom": -1.915, "structure_is_from": "the Materials Project"}], "energy_above_that_mixture_meV_per_atom": 1}, "notes_on_the_results": {"notes": ["Through their 12 O, Ba1 and Ba5 each share faces with 6 Ba and 8 Pb, and corners with 12 Ba. Through their 12 O, Ba2 and Ba4 each share faces with 6 Ba, 6 Pb and 2 Sb, and corners with 12 Ba. Through its 12 O, Ba3 shares faces with 6 Ba, 4 Pb and 4 Sb, and corners with 12 Ba. Through their 6 O, Pb1, Pb2 and Pb5 each share faces with 8 Ba, and corners with 6 Pb (Pb–O–Pb 161 to 171°). Through its 6 O, Pb3 shares faces with 8 Ba, and corners with 5 Pb (Pb–O–Pb 161 to 171°) and 1 Sb. Through its 6 O, Pb4 shares faces with 8 Ba, and corners with 1 Pb (Pb–O–Pb 165°) and 5 Sb. Through its 6 O, Sb shares faces with 8 Ba, and corners with 6 Pb.", "The relaxed crystal is itself among the listed phases, one built by analogy with a form of Ba₅Pb₄BiO₁₅.", "No moments survive from a start with parallel spins.", "By the formula's charges, its Sb has a partly filled s shell, so in the real crystal those ions may split into two valences and open a gap. In our tests BaBiO₃, SrBiO₃ and BiO₂ were metals with one Bi site, but had gaps in lower forms with two."]}, "run_times": {"relaxation_and_ground_state": ["The learned potential PET-MAD, first guess at the structure, which DFT may not use (50 atoms): 21 s on 4 vCPUs (Intel Xeon).", "r²SCAN single point, 4 runs (50 atoms): from 14 s (25 k-points, spin-polarised, light settings) to 63 s (128 k-points) on 16 vCPUs, summing to 2.1 min.", "r²SCAN relaxation, 2 runs (50 atoms): 40 s (49 k-points, 6 steps) and 65 s (128 k-points, 7 steps) on 16 vCPUs (AMD EPYC).", "r²SCAN single point with band energies (50 atoms, 81 k-points, bands at 86 k-points): 2.6 min on 16 vCPUs (Intel Xeon).", "r²SCAN single point with density of states (50 atoms, 25 k-points, 200-point k-mesh for the density of states): 41 s on 16 vCPUs (Intel Xeon).", "r²SCAN+SOC single point with density of states (50 atoms, 25 k-points, 200-point k-mesh for the density of states): 1.9 min on 16 vCPUs (AMD EPYC).", "Together these used 2.4 vCPU-hours."]}}